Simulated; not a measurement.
{"formula": "Al3BC3", "space_group": "P6_3cm", "property": "point defect", "of": {"defect": "Sm on Al's site", "site": ["Al", "6c", 0.3474, 0, 0.8894]}, "method": {"name": "r²SCAN supercell at one k-point, searched from several starting structures in PBEsol, corrected for its size, and set against HSE06's band edges, with the 4f electrons of Sm held in the core, as many as Sm³⁺ has", "program": "VASP 6.6.1, with our DFT code for the band edges and the permittivity, and pydefect 0.10.1 for the correction", "known_error": "This sort of defect wasn't checked systematically, but donors' levels deeper than 0.1 eV were 0.4 eV from measured ones on average, and anion vacancies' 0.6 eV; any level at which the 4f shell of Sm gains or loses an electron is missing, and so is any charge that needs one; formation energies were 0.5 eV off for Schottky and Frenkel pairs, nearly all in halides, and a like calculation of neutral oxygen vacancies was 0.8 eV off."}, "notes": ["The 4f electrons of Sm are held in the core, so any band edge, level or trapping that they would bring is left out.", "An electron that might trap itself beside it wasn't sought. Only the nearest neighbours are listed, so longer bonds may be left out.", "The remaining notes are on the crystal's structure and ground state.", "The gap in r²SCAN is typically 20 to 30% too narrow, by our tests."], "caution": "Some of these results are doubtful; see the notes after them.", "structure": {"cell": {"a": 5.901, "c": 15.854}, "sites": [["Al", "2a", 0, 0, 0], ["Al", "4b", "1/3", "2/3", 0.0288], ["Al", "6c", 0.3201, 0, 0.1442], ["Al", "6c", 0.3474, 0, 0.8894], ["B", "2a", 0, 0, 0.2767], ["B", "4b", "1/3", "2/3", 0.2608], ["C", "2a", 0, 0, 0.186], ["C", "2a", 0, 0, 0.3665], ["C", "4b", "1/3", "2/3", 0.1702], ["C", "4b", "1/3", "2/3", 0.3512], ["C", "6c", 0.3331, 0, 0.0169]], "relaxed_in": "r²SCAN", "starting_structure": "a calculated one from the Alexandria database"}, "values": {"stable_charges": null, "transition_levels": null, "formation_energy_with_fermi_level_at_valence_band_top_eV": null, "formation_energy_with_fermi_level_in_mid_gap_eV": null}, "ground_state": {"method": "r²SCAN", "program": "our DFT code", "energy_above_hull_meV_per_atom": 0, "magnetic_order": "none"}, "notes_on_the_results": {"notes": ["Charges from +2 to −2 were calculated, in a supercell of 126 atoms whose images lie 10.2 Å apart. There, at one mean-value k-point, away from Γ, VASP relaxed 16 defect structures with PBEsol, and then, with r²SCAN, the best at each charge that the defect held. A relaxation stops, often at its first step in the second functional, once it is predicted to gain under 4 meV more in the first or 8 meV in the second, and that gain is counted. One that runs out of steps may have up to 50 meV left. The size correction (after Kumagai and Oba) uses a static permittivity of 8.8 to 16.7 by axis. Of three sites it is on the one that is lowest at a charge of 0, by 1.30 and 1.47 eV in PBEsol. Its other charges were started only there, and on another site its levels may differ. Of the four sites that Al has, only three were calculated.", "The band edges are HSE06's, by our DFT code, 2.6 eV apart. Aligned by the mean electrostatic potential, HSE06's valence-band top lies 0.43 eV below r²SCAN's, and its conduction-band bottom 0.04 eV above r²SCAN's, whose gap is 2.10 eV with the supercell's settings. Unless it is said below, a deep level stays put while those edges move, so its depth changes by that edge's shift.", "The defect's levels aren't settled, since the search for a trapped hole found only one that has at most a quarter of its orbital on any one atom, and whose depth this method can't give.", "What follows is what came out all the same, and none of it is settled. The states that are counted give no level in the gap.", "At a charge of 0, it has 4 C at 2.33 to 2.40 Å and 3 B at 2.76 to 2.82 Å, where Al had 4 C at 2.02 to 2.08 Å and 3 B at 2.72 to 2.81 Å, and lies 0.3 Å off the site.", "Formation energy, not settled: 2.53 eV with the Fermi level in mid-gap (2.53 eV at the valence-band top and 2.53 eV at the conduction-band bottom), under the conditions of growth that favour the defect most, with chemical potentials, counted from the elements at 0 K, of −1.90 eV for Sm and −0.39 eV for Al, in equilibrium with elemental C, solid Al₄C₃ from the Materials Project and solid SmB₂C₂ from the Materials Project.", "These further numbers aren't settled. At a charge of +1 the search for a trapped hole found one that is bound by 0.22 eV, but only 19% of it lies on its leading atom. The distortion that traps the hole costs 0.31 eV, so that its light would peak at 2.04 eV."]}, "run_times": {"this_property": ["Our DFT code, r²SCAN single point (42 atoms, 32 k-points): 20 s on 4 vCPUs (Intel Xeon).", "Our DFT code, HSE06 single point with band energies (42 atoms, 32 k-points, bands at 1 k-point): 2.8 min on 16 vCPUs (Intel Xeon).", "Our DFT code, r²SCAN single point with band energies (42 atoms, 50 k-points, bands at 4 k-points): 18 s on 16 vCPUs (Intel Xeon).", "Our DFT code, r²SCAN DFPT Γ-point phonons, permittivity and Born charges with their ground state (42 atoms, 50 k-points, further k-points of its own for the field's response): 4.0 min on 16 vCPUs (Intel Xeon).", "pydefect, finite-size charge corrections, 20 runs: 2 to 15 s each on 4 vCPUs (AMD EPYC), summing to 2.0 min.", "Its runs, timed or not, include those on the perfect crystal, and any on an element, but not those behind its hull of competing phases."]}}